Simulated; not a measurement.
{"formula": "YNi4P2", "space_group": "P4_2/mnm", "property": "electron–phonon coupling and superconductivity", "method": {"name": "Harmonic phonons and their coupling to the electrons by linear response in r²SCAN, without spin–orbit coupling, and then the isotropic Eliashberg equations, with an assumed μ* of 0.13, the conventional value (arXiv:cond-mat/9604124), which we take at the phonons' root mean square energy", "program": "dft", "known_error": "In our tests on 39 superconductors it gave 0.3 to 5.5 times the measured transition temperature, and typically 1.3 times, on 20 its λ was typically 1.5 times the value inferred from experiment, and a few metals that hardly superconduct, or don't, got transitions of up to 12 K."}, "notes": ["The mesh of phonons stands for a supercell 12 Å wide. The electrons' smearing of 0.4 eV, with which the phonons were calculated, can hide a weak charge-density wave. For the sums over the Fermi surface, the phonons and their coupling were interpolated onto a much denser mesh.", "With an eighth of the points on the mesh for the Fermi surface, λ comes out within 1%. The full mesh's density of states is within 3% of the converged one. The phonons' own mesh wasn't refined. At q = (0.5, 0, 0) and q = (0.5, 0, 0.5) in the reciprocal axes of the cell that is given, where a distortion would double the primitive cell, the phonons are merely interpolated, so an instability there could be missed.", "A transition temperature of zero means that none was found down to 0.1 K."], "values": {"electron_phonon_coupling_lambda": 0.31, "lambda_by_the_element_that_moves": {"Y": 0.05, "Ni": 0.2, "P": 0.06}, "three_lowest_branches_share_of_lambda_percent": 11, "most_strongly_coupled_share_of_the_zone_that_gives_half_of_lambda_percent": 45, "superconducting_temperature_K": 0.0, "superconducting_temperature_at_other_mu_star_K": {"0.10": 0.15, "0.16": 0}, "superconducting_temperature_anisotropic_K": 0.0, "sommerfeld_coefficient_with_phonon_enhancement_mJ_per_K2_per_mol_of_formula_units": 15, "states_of_both_spins_at_fermi_level_per_eV_per_atom": 0.7, "plasma_energy_eV": 2.6, "root_mean_square_fermi_speed_1e6_m_per_s": 0.22, "coupling_weighted_logarithmic_mean_phonon_energy_meV": 22, "coupling_weighted_root_mean_square_phonon_energy_meV": 26, "lambda_times_mean_square_phonon_energy_meV2": 210, "phonon_energy_below_which_half_of_lambda_lies_meV": 21, "highest_phonon_energy_meV": 48}, "structure": {"cell": {"a": 7.067, "c": 3.568}, "sites": [["Y", "2a", 0, 0, 0], ["Ni", "8i", 0.1633, 0.584, 0], ["P", "4f", 0.2791, 0.2791, 0]], "relaxed_in": "r²SCAN", "starting_structure": "a calculated one from the Materials Project"}, "ground_state": {"method": "r²SCAN", "program": "dft", "energy_above_hull_meV_per_atom": 9, "magnetic_order": "none"}, "run_times": {"this_property": ["r²SCAN single point, 2 runs (14 atoms): 9 s (72 k-points) and 40 s (504 k-points) on 4 vCPUs (Intel Xeon).", "r²SCAN relaxation (14 atoms, 216 k-points, 3 steps): 13 s on 16 vCPUs (Intel Xeon).", "r²SCAN DFPT electron–phonon coupling with its ground state, Boltzmann resistivity and Eliashberg equations (14 atoms, 216 k-points, 8-point q-mesh, 4,096-point fine k- and q-mesh): 58 min on 60 vCPUs (Intel Xeon).", "Together these used 59 vCPU-hours."]}}